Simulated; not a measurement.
{"formula": "Zn2SnO4", "space_group": "P4_122", "property": "point defect", "of": {"defect": "N on O's site", "site": ["O", "8d", 0.2574, 0.4776, 0.9901]}, "method": {"name": "r²SCAN supercell at one k-point, searched from several starting structures in PBEsol, corrected for its size, and set against HSE06's band edges, with the energies of the states that are stable or nearly so from a larger supercell of 280 atoms", "program": "VASP 6.6.1, with our DFT code for the band edges and the permittivity, and pydefect 0.10.1 for the correction", "known_error": "Twenty-four acceptors' levels were 0.26 eV from measured ones on average, and mostly too deep; formation energies were 0.5 eV off for Schottky and Frenkel pairs, nearly all in halides, and a like calculation of neutral oxygen vacancies was 0.8 eV off; those tests had no larger supercell, with which 21 acceptors' error fell from 0.22 to 0.16 eV."}, "notes": ["N₂ and O₂ are taken as no richer than at 1000 K and 1 bar, and all else is at 0 K.", "The remaining notes are on the crystal's structure and ground state.", "The gap of an oxide of Zn, Cd, In or tetravalent Sn in r²SCAN is often half the real one."], "values": {"host_band_gap_eV": 3.26, "stable_charges": [1, 0, -1], "transition_levels": [{"charges": "+1/0", "above_valence_band_eV": 0.67, "below_conduction_band_eV": 2.59}, {"charges": "0/-1", "above_valence_band_eV": 1.98, "below_conduction_band_eV": 1.28}], "formation_energy_with_fermi_level_at_valence_band_top_eV": {"+1": 2.13, "0": 2.8, "-1": 4.78}, "formation_energy_with_fermi_level_in_mid_gap_eV": 2.8, "growth_for_these_energies": {"favours_the_defect": "most", "chemical_potentials_from_elements_at_0_K_eV": {"N": -1.03, "O": -2.8}, "in_equilibrium_with": ["the phases into which the crystal would decompose, in its place", "N₂ gas at 1000 K and 1 bar", "elemental Sn", "solid ZnO from the Materials Project"]}, "unpaired_electrons": {"+1": 0, "0": 1, "-1": 0}, "capture_of_a_carrier": {"charge_before": -1, "captures": "hole", "zero_phonon_line_eV": 1.98, "relaxation_energy_eV": 0.63, "mean_phonon_energy_meV": 48, "huang_rhys_factor": 13.3, "classical_barrier_to_nonradiative_capture_eV": 0.72, "emission_peak_if_radiative_eV": 1.35, "emission_width_at_300_K_eV": 0.48}}, "structure": {"cell": {"a": 6.133, "c": 8.615}, "sites": [["Zn", "4a", 0, 0.2249, 0], ["Zn", "4c", 0.2538, 0.2538, 0.375], ["Sn", "4b", 0.5, 0.234, 0], ["O", "8d", 0.0102, 0.2554, 0.7561], ["O", "8d", 0.2574, 0.4776, 0.9901]], "relaxed_in": "r²SCAN", "starting_structure": "a calculated one from the Alexandria database"}, "ground_state": {"method": "r²SCAN", "program": "our DFT code", "energy_above_hull_meV_per_atom": 8, "magnetic_order": "none"}, "notes_on_the_results": {"notes": ["Charges from +1 to −1 were calculated, in a supercell of 112 atoms whose images lie 12.2 Å apart. There, at one mean-value k-point, away from Γ, VASP relaxed 41 defect structures with PBEsol, and then, with r²SCAN, the best at each charge that the defect held. A relaxation stops, often at its first step in the second functional, once it is predicted to gain under 4 meV more in the first or 8 meV in the second, and that gain is counted. One that runs out of steps may have up to 50 meV left. The size correction (after Kumagai and Oba) uses a static permittivity of 11.0. Each of two sites of O had its own search through the charges. The numbers here are for the site O2, on which the defect costs least in r²SCAN, to within 0.05 eV, at a charge of 0.", "Aligned by the mean electrostatic potential, HSE06's valence-band top lies 0.96 eV below r²SCAN's, and its conduction-band bottom 0.29 eV above r²SCAN's, whose gap is 2.01 eV with the supercell's settings. These values leave out spin–orbit coupling, which hardly changes the ground state's gap. Unless it is said below, a deep level stays put while those edges move, so its depth changes by that edge's shift.", "With r²SCAN, VASP also relaxed the states that are stable or nearly so in a larger supercell, of 280 atoms whose images lie 16.2 Å apart, and corrected them likewise. That changed their energies by 0.00 eV at +1, +0.01 eV at 0 and −0.02 eV at −1. The results include those changes, while the structures, the relaxation that follows a capture and any other state's energy are the first cell's. Counting from the valence-band top, the first cell alone gave (+1/0) at 0.66 eV; (0/−1) at 2.01 eV.", "At a charge of −1, it has 2 Zn at 1.94 to 2.05 Å and 2 Sn at 2.06 Å, where O had 2 Zn at 2.02 to 2.21 Å and 2 Sn at 2.08 to 2.11 Å. At a charge of 0, with one unpaired electron and 58% of the atoms' spin on one N, it has 2 Zn at 1.97 to 2.22 Å and 2 Sn at 2.13 Å, where O had 2 Zn at 2.02 to 2.21 Å and 2 Sn at 2.08 to 2.11 Å. At a charge of +1, it has 2 Zn at 1.98 to 2.09 Å and 2 Sn at 2.14 Å, where O had 2 Zn at 2.02 to 2.21 Å and 2 Sn at 2.08 to 2.11 Å.", "These energies put the crystal 8 meV per atom above its competing phases of other formulas, which is within the functional's error, so it is taken as level with them, which narrows the chemical potentials' range or fixes them.", "At a charge of −1 the defect can capture a hole from the valence-band top, which frees 1.98 eV. The atoms then move, by 1.8 amu^½ Å in mass-weighted distance, and give 0.63 eV to phonons, so the emission peaks at 1.35 eV. Of that relaxation, 0.26 eV is the correction for the cell's size, mostly for the ions' polarisation beyond it. The motion and its forces are only those within the cell. By the forces that set off that motion, the phonons' mean energy is 48 meV, and so the Huang–Rhys factor is 13. That makes the band 0.41 eV wide at half its height in the cold, and 0.48 eV at 300 K. The two states' parabolas cross 0.72 eV up, which is the classical barrier to capture without light. Any error in HSE06's gap passes into these energies. Stiff modes rule the phonons' mean energy, so the Huang–Rhys factor is a lower bound. The hole is taken from its band's edge, though by this method it first traps itself in this crystal, by 0.42 eV, which would lower the zero-phonon line by as much. In our tests in GaN, this method's emission peaks were 0.15 to 0.9 eV too low.", "The levels on the other site are only for information, and are from r²SCAN's energies in the first supercell, counted from HSE06's valence-band top. On O1 it costs 0.05 eV more in mid-gap, and has (+1/0) at 1.16 eV; (0/−1) at 2.29 eV.", "The level (+1/0) lies inside r²SCAN's own valence band, and would leave the gap if it moved with that edge to HSE06's. Only the nearest neighbours are listed, so longer bonds may be left out. An element's sites are numbered in the order in which the structure lists them. HSE06 often makes so wide a gap too narrow, by a few tenths of an eV or, in the widest, by over 2 eV, so levels may lie further from one edge or both than is given, and one just inside the true gap may be missed. The edges' error also passes into the formation energies of charged states, and of those with a shallow or localised carrier."]}, "run_times": {"this_property": ["Our DFT code, HSE06 single point with band energies (28 atoms, 32 k-points, bands at 2 k-points): 2.3 min on 16 vCPUs (AMD EPYC).", "Our DFT code, r²SCAN single point with band energies (28 atoms, 64 k-points, bands at 4 k-points): 20 s on 4 vCPUs (AMD EPYC).", "Our DFT code, r²SCAN DFPT Γ-point phonons, permittivity and Born charges with their ground state (28 atoms, 54 k-points, further k-points of its own for the field's response): 2.7 min on 16 vCPUs (AMD EPYC).", "pydefect, finite-size charge corrections, 44 runs: 2 to 4 s each on 4 vCPUs (AMD EPYC), summing to 1.9 min.", "Its runs, timed or not, include those on the perfect crystal, and any on an element, but not those behind its hull of competing phases."]}}